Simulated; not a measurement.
{"formula": "YSc3C2Te2", "space_group": "P3m1", "property": "optical response and colour of a metal", "method": {"name": "r²SCAN", "program": "dft", "known_error": "In our tests on 21 metals, its reflectance near 633 nm missed the measured one by 4 percentage points in the median, but by 19 to 28 in copper, TiN and AuAl₂, and in an earlier test by 38 in VN."}, "notes": ["The spectrum is that of independent particles, without local fields or spin–orbit coupling. The free electrons' damping isn't calculated, but taken as 0.1 eV. The transitions between bands are smeared by 0.1 eV, and their lifetimes, which would smooth peaks and dips, are left out.", "A reflectance is a flat surface's at normal incidence, and the colour is that of its mirror reflection in daylight. They and ε are means over polarisations. The film is free-standing and has that mean ε, and the sunlight is AM1.5G. The sphere is far smaller than the wavelength, and a value for a range is a mean over photon energy. The dip is the lowest clear local minimum from 390 to 750 nm, and its place is only rough.", "The lowest plasmon is taken as the first energy at which ε₁ rises through zero with an ε₂ under 2, or under 5 if that zero is sharp. The strongest peak of energy loss can lie far higher."], "structure": {"cell": {"a": 3.663, "c": 13.293}, "sites": [["Y", "1a", 0, 0, 0], ["Sc", "1a", 0, 0, 0.325], ["Sc", "1b", "1/3", "2/3", 0.5014], ["Sc", "1b", "1/3", "2/3", 0.8111], ["C", "1c", "2/3", "1/3", 0.4134], ["C", "1c", "2/3", "1/3", 0.9005], ["Te", "1a", 0, 0, 0.6564], ["Te", "1b", "1/3", "2/3", 0.1712]], "relaxed_in": "r²SCAN", "starting_structure": "a calculated one from the Open Quantum Materials Database"}, "values": {"unscreened_plasma_energy_of_free_electrons_eV": 2.31, "least_unscreened_plasma_energy_over_polarisations_eV": 1.15, "polarisation_of_plasmon_and_onset": "across c", "lowest_plasmon_eV": 0.72, "interband_onset_eV": null, "width_of_clear_window_above_plasmon_eV": 0.0, "reflectance_percent": {"450 nm": 30, "550 nm": 40, "633 nm": 38, "650 nm": 38}, "permittivity_at_633_nm": {"ε1": 11, "ε2": 11}, "dip_in_reflectance": {"wavelength_nm": 460, "reflectance_percent": 30}, "interband_ε2": {"0.5 eV": 6.9, "0.75 eV": 1.4, "1 eV": 5.1, "1.25 eV": 11, "1.5 eV": 10, "2 eV": 12, "3 eV": 7.8, "5 eV": 9.3}, "colour_CIELAB": {"L*": 68, "a*": -1, "b*": 11, "C*": 11}, "sunlight_absorbed_by_an_opaque_piece_percent": 62, "daylight_through_a_10_nm_film_percent": 36, "width_of_hyperbolic_range_eV": 0.15, "absorption_of_a_small_sphere_in_water_um2_per_um3": {"400 to 700 nm": 13, "700 to 1350 nm": 4.6}, "mean_interband_ε2_from_800_to_2500_nm": 6.4}, "ground_state": {"method": "r²SCAN", "program": "dft", "energy_above_hull_meV_per_atom": 48, "magnetic_order": "none"}, "notes_on_the_results": {"notes": ["The free electrons' plasma energy is 2.31 eV (2.7 across c and 1.2 along c). The plasmon is given for light polarised across c, where the crystal conducts best. With the transitions between bands, the lowest plasmon lies at 0.72 eV, where that polarisation's ε₁ rises through zero and ε₂, with the free electrons' part, is 4.3. With such a loss a zero counts only if its width is under a fifth of its energy, and this one's width is 0.13 eV, which depends on the assumed damping. By axis, the lowest plasmons are: 0.72 eV across c and 0.42 eV along c.", "Up to 8 eV, the mean ε₂ of the transitions between bands has local peaks of 14 at 2.1 eV and 11 at 4.4 eV. For light polarised across c, the ε₂ of the transitions between bands is already over 1 at 0.3 eV, the lowest energy that is looked at, so no onset is given. It is over 1 at the plasmon, so no clear window, in which it would stay under 1, opens there.", "At 633 nm, by axis, ε is 6.9 + 8.7i across c and 19 + 17i along c. Depending on the polarisation, it reflects 34% across c and 47% along c, a contrast of 14 points by the unrounded values.", "Between 0.5 and 5 eV, a small sphere of it in water absorbs with its most prominent peak at 0.68 eV, where its cross-section for each volume is 9.0 μm² per μm³ and ε is −2.5 + 5.2i for the polarisation that absorbs most. By 5 eV that cross-section has risen further, to 47. The sphere's plasmon needs ε₁ near −3.5 and a small ε₂.", "From 0.46 eV to 0.61 eV the crystal is hyperbolic: ε₁ is negative for one polarisation and positive for another, and in both larger in size than ε₂. The loss matters least at 0.56 eV, where ε is −12 + 11i across c and 6.8 + 1.0i along c. Its lower end is set by the positive ε₁, and just beyond it ε is 1.8 + 2.2i along c. Its upper end is set by the negative ε₁, and just beyond it ε is −7.0 + 7.3i across c."]}, "run_times": {"this_property": ["r²SCAN single point with independent-particle optics (8 atoms, 576 k-points, 110 bands, k·p interpolation between the k-points): 71 s on 4 vCPUs (AMD EPYC)."]}}